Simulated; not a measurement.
{"material": "A free film of cubic P-43m (the rhombohedral R3m phase before any strain) HfO2 with (111) faces, 5 layers of cations thick, at its crystal's own lattice, with 1 × (HF taken up) on each face of the cell", "series": ["A free film of cubic P-43m (the rhombohedral R3m phase before any strain) HfO2 with (111) faces, 5 layers of cations thick, at its crystal's own lattice, with both faces ended alike. What changes is the ending.", "A free film of HfO2 with faces that come from the fluorite cube's {111}, 5 layers of cations thick, at its crystal's own lattice, with 1 × (HF taken up) on each face of the cell. What changes is the phase and its face.", "A free film of a compound in the phase cubic P-43m (the rhombohedral R3m phase before any strain) with (111) faces, 5 layers of cations thick, at its crystal's own lattice, with 1 × (HF taken up) on each face of the cell. What changes is the compound."], "method": "Plane-wave PAW DFT in VASP 6.6.1, with static nuclei and a 600 eV cutoff, on a neutral periodic film of Hf20O40F2H2 with 14 Å of vacuum and a dipole correction. It was cut from the crystal's r²SCAN+rVV10 structure (indexed on a cell of 5.063, 5.063 and 5.063 Å at 90.0°, 90.0° and 90.0°), with a face of 7.160 × 7.160 Å at 60.0°. Energies are on a 1×2 k-mesh that is shifted off Γ. Levels are on a 2×2 one with Γ, which can miss a band's edge, and so are HSE06's energies, as differences from r²SCAN+rVV10's. One-shot HSE06 is HSE06's energy and levels on r²SCAN+rVV10's orbitals, without self-consistency. There is no vibrational energy, substrate or electrode. The learned potential PET-MAD, with an electrostatic term of ours, relaxed 846 arrangements of a face on 1 cut of the crystal, with the inside held, and then 62 whole films. With its steps, r²SCAN+rVV10 relaxed 3 structures, and this is the lowest. The others ended +0.01 and +0.01 eV from it. One that only DFT keeps may have little or no barrier against leaving its phase. No larger cell was searched, and no other phase unless the film fell into it. Every atom was free, with no symmetry. The other functionals' values are single points on that structure and on its crystal's. By our own marks, a film keeps its phase if at most a twentieth of its middle layers' bonds break, as few are new, and as vectors they lie within 0.11 Å of the crystal's on average. A bond that moves by over 1.2 Å counts as broken.", "known_errors": ["We have no measured energy for this sort of ending.", "The crystals' ionisation energies in HSE06, one-shot or self-consistent, against 9 from photoemission on oxides and GaN: 7% off on average (our mark is 10%), and 3 are too large in size; the changes between them are 71% off (mark 50%), and 24 of 27 go the right way. This missed our marks.", "A search with twice the effort, from another seed, found a lower form, by over 0.02 J/m², in 3 of 34 films with an ending or moved ions that keep their phase. The largest gain was 0.09 J/m², or 8% of their mean surface energy.", "The records give the forms so found, but a film with no such start may have missed as much.", "With hydrogen on the faces, the levels depend on which of several nearly tied arrangements is lowest. In 33 of our first 94 watered films with several forms, those within 0.1 eV of each other differed by over 0.5 eV in the vacuum's step, and by up to 1.9 eV, or 30% of an ionisation energy.", "In PBEsol, Quantum ESPRESSO's energies for each area differ from VASP's by 1.1% on average, in 82 of our bare films.", "On average over the 348 of our bare HfO2 films that had both, one-shot HSE06 differs from self-consistent HSE06 by 0.3% in the energy for each area, +0.05 eV (+0.6%) in the ionisation energy and +0.13 eV (+2.5%) in the gap.", "Another code, our DFT code, with its own PAW files, puts the polar, antipolar and tetragonal crystals' r²SCAN+rVV10 energies over the monoclinic's within 2.1 meV per cation of VASP's, and within 3.5%."], "doubts": ["Some of these results are doubtful; see the notes after them."], "thickness_at_the_crystal's_density_nm": 1.46, "r²SCAN+rVV10_phase": "Of the 64 bonds that its middle has as cut, it has broken 0, and it has made 0 new. As vectors they lie 0.22 Å from the crystal's. The coordination there is 6.9. So it has left its phase, as it was cut. Of the compound's crystals that we calculated, each turned and strained to fit, the nearest to its middle is tetragonal (P4₂/nmc), with the atoms a root-mean-square 0.05 Å off, and the next is cubic P-43m (the rhombohedral R3m phase before any strain), at 0.16 Å.", "energies": {"about": "The film's energy over that of its crystal and the gases, for the area of its two faces, so it's their mean. The cell takes up 2 HF, as free molecules at 0 K.", "excess_energy_J_per_m2": {"r²SCAN+rVV10": 0.557, "r²SCAN": 0.329, "PBEsol": 0.332, "LDA": 0.465, "one-shot HSE06": 0.26, "spread_as_percent_of_the_main_value": 53}, "the_compound's_usual_phase": "monoclinic (P2₁/c)", "the_film's_energy_over_that_phase's_crystal_and_the_gases_meV_per_cation": {"r²SCAN+rVV10": 306.4, "r²SCAN": 267.7, "PBEsol": 247.7, "LDA": 256.7, "one-shot HSE06": 256.7}, "its_own_crystal's_part_of_that_meV_per_cation": {"r²SCAN+rVV10": 152.1, "r²SCAN": 176.4, "PBEsol": 155.8, "LDA": 127.7, "one-shot HSE06": 184.8}, "coverage": "2.25 × (HF taken up) per nm²", "energy_of_the_change_from_the_bare_film_eV": {"for": "each (HF taken up)", "r²SCAN+rVV10": -2.57, "r²SCAN": -2.512, "PBEsol": -2.341, "LDA": -2.653, "one-shot HSE06": -2.396, "methods_agree_on_the_sign": "yes"}}, "r²SCAN+rVV10_stress": {"about": "The film's stress beyond its crystal's, as the mean of its two faces. It's positive where a face would shrink, and x is along the cell's first axis.", "excess_stress_N_per_m": {"xx": 3.54, "yy": 1.19, "xy": -0.61}}, "levels_eV": {"the_top's_vacuum_over_the_bottom's": {"r²SCAN+rVV10": 0.0, "r²SCAN": 0.0, "PBEsol": 0.0, "LDA": 0.0}, "about_the_edges": "Against the vacuum beside each face. The film's own edges are its last filled and first empty levels, wherever in the film they lie.", "the_film's_own_edges": {"r²SCAN+rVV10": {"top": {"ionisation_energy": 7.67, "electron_affinity": 2.64}, "bottom": {"ionisation_energy": 7.68, "electron_affinity": 2.64}, "gap": 5.03}, "one-shot HSE06": {"top": {"ionisation_energy": 8.41, "electron_affinity": 2.16}, "bottom": {"ionisation_energy": 8.41, "electron_affinity": 2.16}, "gap": 6.25}}}, "r²SCAN+rVV10_structure": {"about": "Coordinations are Hoppe's effective ones, with their weighted bond lengths. An anion's charge is Bader's, with its hydrogens'. A face's anions are those down to 1.2 Å under its outer layer of cations.", "space_group_within_0.05_A": "P-1", "its_cut_leaves_two_like_faces": false, "the_crystal": {"coordination": 7.3, "bond_A": 2.161, "bader_charge_e": 2.68, "anions": ["8 O on 4 cations at 2.20 Å, -1.34 e"]}, "layers_of_cations_from_the_top": {"coordination": [6.0, 6.9, 6.9, 6.9, 6.0], "bond_A": [2.115, 2.145, 2.147, 2.145, 2.116], "bader_charge_e": [2.67, 2.68, 2.68, 2.68, 2.67]}, "spacings_between_them_A": [2.922, 2.948, 2.948, 2.922], "their_changes_from_the_crystal's_percent": [-0.1, 0.8, 0.8, 0.0], "each_face's_anions_and_any_foreign_ones_inside": {"top": ["1 F on 1 cation at 1.95 Å, -0.72 e", "5 O on 3 cations at 2.14 Å, -1.32 e", "2 O on 4 cations at 2.20 Å, -1.34 e", "1 OH on 2 cations at 2.21 Å, -0.69 e"], "bottom": ["1 F on 1 cation at 1.95 Å, -0.72 e", "5 O on 3 cations at 2.14 Å, -1.32 e", "2 O on 4 cations at 2.20 Å, -1.34 e", "1 OH on 2 cations at 2.21 Å, -0.69 e"]}, "cell_A": [[7.16, 0.0, 0.0], [3.58, 6.201, 0.0], [0.0, 0.0, 29.8]], "fractional_positions": {"F": "0.0177 0.4405 0.7649; 0.3111 0.3927 0.2351", "H": "0.1530 0.1493 0.7604; 0.1757 0.6841 0.2396", "O": "0.2035 0.0470 0.7358; 0.6305 0.6537 0.7195; 0.6594 0.1667 0.7190; 0.1732 0.6623 0.7170; 0.2868 0.3000 0.6765; 0.8161 0.8169 0.6762; 0.8771 0.3097 0.6718; 0.3118 0.8581 0.6644; 0.4927 0.4625 0.6315; 0.9651 0.9853 0.6248; 0.5122 0.0051 0.6205; 0.9978 0.5116 0.6172; 0.1484 0.1489 0.5788; 0.6397 0.6447 0.5785; 0.1849 0.6678 0.5706; 0.6670 0.1869 0.5692; 0.3115 0.3177 0.5296; 0.8158 0.8147 0.5291; 0.8465 0.3464 0.5201; 0.3443 0.8500 0.5197; 0.9846 0.9834 0.4804; 0.4821 0.4871 0.4799; 0.5128 0.0189 0.4710; 0.0173 0.5158 0.4705; 0.6618 0.6466 0.4309; 0.1438 0.1657 0.4294; 0.6891 0.1887 0.4216; 0.1802 0.6845 0.4212; 0.3310 0.3218 0.3828; 0.8165 0.8284 0.3795; 0.3637 0.8481 0.3752; 0.8360 0.3710 0.3685; 0.0169 0.9754 0.3356; 0.4516 0.5238 0.3282; 0.5125 0.0166 0.3238; 0.0420 0.5333 0.3236; 0.1555 0.1711 0.2829; 0.6694 0.6667 0.2810; 0.6982 0.1797 0.2805; 0.1253 0.7863 0.2642", "Hf": "0.9777 0.5113 0.7013; 0.4894 0.4840 0.6988; 0.9889 0.9833 0.6940; 0.4884 0.9810 0.6937; 0.8296 0.3264 0.6016; 0.3229 0.3284 0.6000; 0.8241 0.8249 0.5973; 0.3237 0.8323 0.5969; 0.6645 0.1710 0.5008; 0.1665 0.6633 0.5006; 0.1623 0.1702 0.4995; 0.6642 0.6624 0.4993; 0.0050 0.0012 0.4031; 0.5046 0.0085 0.4027; 0.0060 0.5050 0.4001; 0.4991 0.5071 0.3984; 0.8403 0.8524 0.3063; 0.3398 0.8502 0.3060; 0.8394 0.3494 0.3012; 0.3511 0.3222 0.2987"}}, "notes_on_the_results": {"doubts": ["This film has left the phase that it was cut from, so its values are those of what it became, and its energy for each area isn't that phase's surface energy. ", "The bare film keeps this phase only while its symmetry is held, and the ending's energy counts from that held film."]}, "run_times": ["a crystal's r²SCAN+rVV10 relaxation in VASP, with steps from PET-MAD, 6 runs (12 atoms): 264 to 519 s each on 8 vCPUs (AMD EPYC).", "a search of the faces with the learned potential PET-MAD, 5 runs (60 to 64 atoms): 437 to 817 s each on 16 vCPUs (AMD EPYC).", "a film's r²SCAN+rVV10 relaxation in VASP, with steps from PET-MAD, 12 runs (60 to 64 atoms): 818 to 2,296 s each on 16 vCPUs (AMD EPYC, Intel Xeon).", "relaxations with the learned potential PET-MAD, 2 runs (60 to 64 atoms): 95 to 122 s each on 8 vCPUs (AMD EPYC).", "a film's single points in VASP, in r²SCAN+rVV10, r²SCAN, PBEsol and the LDA, with Bader's charges by critic2, 2 runs (60 to 64 atoms): 945 to 1,245 s each on 16 vCPUs (AMD EPYC).", "a film's one-shot HSE06 single point in VASP, after one in r²SCAN+rVV10, 2 runs (60 to 64 atoms): 1,036 to 1,663 s each on 16 vCPUs (AMD EPYC, Intel Xeon).", "a crystal's single points in VASP, in r²SCAN+rVV10, r²SCAN, PBEsol and the LDA, with Bader's charges by critic2, 2 runs (12 atoms): 249 to 277 s each on 8 vCPUs (AMD EPYC).", "a crystal's one-shot HSE06 single point in VASP, after one in r²SCAN+rVV10, 3 runs (12 atoms): 135 to 213 s each on 8 vCPUs (AMD EPYC).", "a crystal's r²SCAN+rVV10 relaxation in VASP, with steps from PET-MAD, 3 runs (12 to 24 atoms): 415 to 482 s each on 16 vCPUs (AMD EPYC).", "a crystal's single points in VASP, in r²SCAN+rVV10, r²SCAN, PBEsol and the LDA, with Bader's charges by critic2 (12 atoms): 176 s on 16 vCPUs (AMD EPYC).", "a molecule's r²SCAN+rVV10 relaxation in VASP, and its single points in the other functionals (2 atoms): 496 s on 16 vCPUs (AMD EPYC)."]}